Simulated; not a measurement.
{"formula": "Ba3ZrP3", "space_group": "Cmce", "property": "relaxed structure and formation energy", "method": {"name": "r²SCAN+rVV10", "program": "dft"}, "notes": ["A learned potential took the relaxation's first steps, and DFT finished it. No distortion of lower symmetry was looked for, except any that an order of spins or orbitals brings, so the crystal may be unstable against one.", "The hull is built from a list of measured and predicted phases of these elements, in the same method. Most of those were relaxed by a learned potential and then loosely by DFT, which in a few left the potential's cell as it was.", "In our tests the cohesive energies of 22 transition metals missed by 0.4 eV per atom on average, and a compound carries its elements' errors in proportion.", "The states at the Fermi level are averaged over about 0.1 eV.", "A label such as Ba1 counts that element's sites, in the structure's order.", "Our list of phases has no other structure of this formula, so none was compared."], "values": {"formation_energy_eV_per_atom": -1.276, "energy_above_hull_meV_per_atom": 73, "cohesive_energy_eV_per_atom": 4.6, "band_gap_eV": 0.0, "states_at_fermi_level_per_eV_per_atom": 0.14, "unenhanced_sommerfeld_coefficient_mJ_per_K2_per_mol_of_atoms": 0.33, "density_g_per_cm3": 4.41, "volume_Å3_per_atom": 32.07, "magnetic_order": "none", "dimensions_of_bonding": 3, "is_polar": false, "nearest_neighbours_Å": {"Zr–P": 2.54, "Ba–P": 3.2}, "neighbours": {"Ba1": "5 P at 3.20 to 3.49 Å [distorted BaP₅ square pyramid; 1 more P at 4.11 Å]", "Ba2": "6 P at 3.23 to 3.85 Å and 1 Zr at 3.45 Å [BaP₆ octahedron, uneven bonds, angles 70 to 102°]", "Zr": "4 P (2 at 2.54 and 2 at 2.57 Å) and 1 Zr at 3.33 Å [ZrP₄ tetrahedron, angles 100 to 113°]", "P1": "2 Zr at 2.57 Å (80° apart) and 5 Ba at 3.20 to 3.56 Å", "P2": "1 Zr at 2.54 Å and 6 Ba at 3.23 to 3.85 Å"}, "lowest_mixture_of_other_formulas": [{"formula": "Ba3P2", "space_group": "I-42d", "share_of_atoms": 0.714, "formation_energy_eV_per_atom": -1.259, "structure_is_from": "the Materials Project"}, {"formula": "ZrP", "space_group": "P6_3/mmc", "share_of_atoms": 0.286, "formation_energy_eV_per_atom": -1.574, "structure_is_from": "the Materials Project"}], "energy_above_that_mixture_meV_per_atom": 73}, "structure": {"cell": {"a": 19.371, "b": 7.102, "c": 13.057}, "sites": [["Ba", "8f", 0, 0.1486, 0.1617], ["Ba", "16g", 0.1761, 0.1622, 0.866], ["Zr", "8d", 0.4141, 0, 0], ["P", "8f", 0, 0.2147, 0.4051], ["P", "16g", 0.158, 0.201, 0.6201]], "relaxed_in": "r²SCAN+rVV10", "before_relaxation": {"source": "a calculated one from the Alexandria database", "space_group": "Cmce", "cell": {"a": 19.604, "b": 7.173, "c": 13.122}, "sites": [["Ba", "8f", 0, 0.1465, 0.1601], ["Ba", "16g", 0.1772, 0.1633, 0.865], ["Zr", "8d", 0.414, 0, 0], ["P", "8f", 0, 0.2113, 0.4046], ["P", "16g", 0.1576, 0.2034, 0.6183]]}}, "notes_on_the_results": {"notes": ["Through its 5 P, Ba1 shares edges with 7 Ba and 2 Zr, and corners with 8 Ba (Ba–P–Ba 83 to 172°) and 4 Zr. Through its 6 P, Ba2 shares a face with 1 Zr, edges with 11 Ba, and corners with 7 Ba (Ba–P–Ba 114 to 167°) and 4 Zr. Through its 4 P, Zr shares faces with 2 Ba, edges with 2 Ba and 1 Zr, and corners with 12 Ba.", "The formation energy is relative to bcc Ba, ω-Zr (lower in r²SCAN+rVV10 than its usual form) and black P (measured enthalpies usually start from red P or else from white P, which lies higher).", "No lower state came from starting with parallel or opposed spins. The first, coarse run had moments, which died in the relaxation.", "Any gap is under 0.05 eV. Its Fermi level lies about 0.4 eV above a gap of about 1.0 eV, with 4 electrons between them for every 28 atoms."], "on_the_method": {"known_error": "On compounds with a large volume per atom in our tests, it missed measured formation enthalpies by 0.06 eV per atom and volumes by 1.7% on average. Its competing phases and elements may have used any of our builds. Put on one zero, their energies agreed within 0.13 meV per atom in nine of ten, but about one magnetic run in fifty ended in another state."}}, "run_times": {"relaxation_and_ground_state": ["The learned potential PET-MAD, first guess at the structure, which DFT may not use (28 atoms): 10 s on 4 vCPUs (AMD EPYC).", "r²SCAN+rVV10 single point, 11 runs: from 11 s (28 atoms, 45 k-points, light settings) to 59 s (56 atoms, 24 k-points, spin-polarised, light settings) on 16 vCPUs, summing to 4.9 min.", "r²SCAN+rVV10 relaxation, 2 runs (28 atoms, 48 k-points, spin-polarised, 5 steps): 84 to 96 s each on 16 vCPUs (Intel Xeon).", "r²SCAN+rVV10 single point with band energies (28 atoms, 48 k-points, bands at 72 k-points): 53 s on 16 vCPUs (Intel Xeon).", "Together these used 2.4 vCPU-hours."]}}